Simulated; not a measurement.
{"formula": "YGaS3", "space_group": "Ama2", "property": "point defect", "of": {"defect": "S vacancy", "site": ["S", "4b", 0.25, 0.0713, 0.7063]}, "method": {"name": "HSE06 supercell at one k-point, with the atoms held where r²SCAN+rVV10 left them after a search in PBEsol, and corrected for its size", "program": "VASP 6.6.1, with our DFT code for the band gap and the permittivities, and pydefect 0.10.1 for the correction", "known_error": "Seven anion vacancies' levels were 0.5 eV from measured ones on average."}, "notes": ["Charges from +2 to −2 were calculated, in a supercell of 50 atoms whose images lie 10.0 Å apart. There, at one mean-value k-point, away from Γ, VASP relaxed 13 defect structures with PBEsol, and then, with r²SCAN+rVV10, the best at each charge that the defect held. A relaxation stops, often at its first step in the second functional, once it is predicted to gain under 4 meV more in the first or 8 meV in the second, and that gain is counted. One that runs out of steps may have up to 50 meV left. The size correction (after Kumagai and Oba) uses a static permittivity of 5.8 to 11.4 by axis. Of three sites it is on the one that is lowest at a charge of +2, by 0.82 and 0.84 eV in PBEsol. Its other charges were started only there, and on another site its levels may differ.", "The remaining notes are on the crystal's structure and ground state.", "The gap in r²SCAN+rVV10 is typically 20 to 30% too narrow, by our tests."], "caution": "Some of these results are doubtful; see the notes after them.", "values": {"host_band_gap_eV": 2.85, "stable_charges": [2, 0, -1, -2], "transition_levels": [{"charges": "+2/0", "above_valence_band_eV": 1.89, "below_conduction_band_eV": 0.96}, {"charges": "0/-1", "above_valence_band_eV": 2.34, "below_conduction_band_eV": 0.51}, {"charges": "-1/-2", "above_valence_band_eV": 2.4, "below_conduction_band_eV": 0.44}]}, "structure": {"cell": {"a": 3.861, "b": 20.722, "c": 6.328}, "sites": [["Y", "4b", 0.25, 0.1698, 0], ["Ga", "4b", 0.25, 0.3834, 0.0646], ["S", "4b", 0.25, 0.0713, 0.7063], ["S", "4b", 0.25, 0.2822, 0.2301], ["S", "4b", 0.25, 0.39, 0.7133]], "relaxed_in": "r²SCAN+rVV10", "starting_structure": "a calculated one from the Alexandria database"}, "ground_state": {"method": "r²SCAN+rVV10", "program": "our DFT code", "energy_above_hull_meV_per_atom": 63, "magnetic_order": "none"}, "notes_on_the_results": {"notes": ["VASP then ran HSE06 on five of the defect's structures and on the perfect cell, with the atoms held. Those are the states that were stable in r²SCAN or might become so, and the hybrid hasn't tested any other charge. The valence-band top is the perfect cell's highest level, moved by r²SCAN's step from its k-point to the true top, and the gap of 2.8 eV is HSE06's by our DFT code.", "As the Fermi level rises through the gap, the defect's charge goes from +2 to 0, then −1, then −2. (+2/0) lies 1.89 eV above the valence-band top and 0.96 eV below the conduction-band bottom. It takes more than one electron at once (negative U), and there the charge +1 lies 0.13 eV higher. (0/−1) lies 2.34 eV above the valence-band top and 0.51 eV below the conduction-band bottom. (−1/−2) lies 2.40 eV above the valence-band top and 0.44 eV below the conduction-band bottom.", "Counting from the valence-band top, the study from r²SCAN+rVV10's energies, in the same gap, has (+2/0) at 1.74 eV; (0/−1) at 2.21 eV; (−1/−2) at 2.36 eV.", "At a charge of +2, its 2 nearest Ga (at first 2.33 Å away) move about 0.75 Å outwards, and its nearest Y (at first 2.76 Å away) moves about 0.25 Å outwards. At a charge of 0, its 2 nearest Ga (at first 2.33 Å away) move about 0.25 Å inwards, and its nearest Y (at first 2.76 Å away) moves about 0.15 Å outwards. At a charge of −1, with one unpaired electron and 49% of the atoms' spin on two Ga, its 2 nearest Ga (at first 2.33 Å away) move about 0.3 Å inwards, and its nearest Y (at first 2.76 Å away) moves about 0.1 Å inwards. At a charge of −2, its 2 nearest Ga (at first 2.33 Å away) move about 0.35 Å inwards, and its nearest Y (at first 2.76 Å away) moves about 0.3 Å inwards.", "The charge −1 is stable by only 0.03 eV, which is within this method's error, so it may not be stable at all. HSE06 often makes so wide a gap too narrow, by a few tenths of an eV or, in the widest, by over 2 eV, so levels may lie further from one edge or both than is given, and one just inside the true gap may be missed."]}, "run_times": {"this_property": ["Our DFT code, r²SCAN single point, 2 runs (10 atoms): 8 s (36 k-points) and 15 s (144 k-points) on 4 vCPUs (AMD EPYC).", "Our DFT code, r²SCAN single point with band energies, 2 runs (10 atoms, 36 k-points): 12 s (bands at 9 k-points) and 25 s (bands at 61 k-points) on 4 vCPUs (AMD EPYC).", "Our DFT code, HSE06 single point with band energies (10 atoms, 36 k-points, bands at 1 k-point): 29 s on 16 vCPUs (AMD EPYC).", "Our DFT code, r²SCAN single point with band energies (10 atoms, 72 k-points, bands at 4 k-points): 17 s on 4 vCPUs (Intel Xeon).", "Our DFT code, r²SCAN DFPT Γ-point phonons, permittivity and Born charges with their ground state (10 atoms, 60 k-points, further k-points of its own for the field's response): 22 s on 16 vCPUs (AMD EPYC).", "pydefect, finite-size charge corrections, 19 runs: 2 to 3 s each on 4 vCPUs, summing to 40 s.", "Its runs, timed or not, include those on the perfect crystal, and the semilocal search for the defect's structures."]}}